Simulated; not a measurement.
{"material": "amorphous Sm₂O₃ on 4H-SiC", "family": "amorphous insulators on GaN and silicon carbide", "design": {"channel": "4H-SiC", "host": "Sm", "guest": null, "share": 0.4, "nitrogen": 0}, "what": "one cell of amorphous Sm₂O₃", "formula": "Sm38O57", "method": "Quenched from the melt with the learned potential PET-MAD, which also gave the vibrations, and relaxed with its cell in r²SCAN (our DFT code). The gap with vibrations is from one snapshot, so its difference from the gap at rest is noisy. A gap is at Γ. It passes over one filled level for every 20 anions, and up to as many empty ones that are spread over fewer than ten atoms. The optical permittivity is from r²SCAN in VASP.", "check_against_measurements": {"summary": "Barriers for holes were compared with 18 photoemission values from three groups, mostly of simple oxides on GaN. A change of insulator within one group's values was 0.63 eV off, against 1.03 eV for predicting no change, but among the metal oxides alone it was hardly better than predicting no change. Barriers for electrons failed the same check (1.6 eV off, no better than no change), and oxynitrides, the interface's own dipole and the other properties are unchecked.", "properties": {"barrier for holes": {"bar": "missed, with an error in a change of 0.63 eV, where 0.5 was allowed and predicting no change gives 1.03", "least_change_taken_as_resolved": "0.65 eV"}}, "failed": {"barrier for electrons": "an error in a change of 1.63 eV, against a bar of 0.50 and 1.60 for predicting no change"}}, "known_limit": "Against 12 measured cases on GaN and SiC, ten of this method's conduction edges were within about 0.8 eV, as often high as low. MgO's was about 3 eV too low, and that of an oxide of Al and Ti 1.5 eV too high. So a change in the barrier for electrons between insulators was no better than predicting none. Where our DFT code holds a lanthanide's 4f shell in the core, it uses pslibrary's PAW files with an added f projector. That projector was set by agreement with VASP, so a repeat in VASP isn't wholly independent.", "caveats": ["The learned potential treated Sm as Y. DFT has Sm with its 4f shell in the core, so the edges leave out any 4f levels.", "By our own rule, a cell is partly crystallised if its cations' strongest Bragg peak is over half a perfect crystal's. Glassy ones have 0.15 to 0.4 of it, and some lie between.", "The hybrid's gaps of these glasses can miss those of real films by about 2 eV either way. Silica's is 9.9 eV against a measured 8.9 (Afanas'ev and Stesmans, 2000), and MgO's barriers on GaN are 2.3 eV for holes and 0.1 for electrons, against a measured 1.2 and 2.8 (Supardan and colleagues, 2019)."], "quench_ps": 14.1, "partly_crystallised": true, "density_g_cm3": 7.099, "optical_permittivity_zz": 3.998, "gap_ev": {"r2scan": 3.649, "hse06": 4.604, "dielectric_dependent_pbe0": 5.334, "dielectric_dependent_pbe0_with_vibrations": 5.264}, "cations": {"Sm": {"anions_around": 6.053, "median_bond_angstrom": 2.352}}, "largest_force_left_ev_angstrom": 0.012, "structure_from_learned_potential": {"lattice_angstrom": [[11.301, 0.0, 0.0], [0.0, 11.301, 0.0], [0.0, 0.0, 11.301]], "sites_fractional": [["Sm", 0.2673, 0.2579, 0.4702], ["Sm", 0.2825, 0.415, 0.1895], ["O", 0.394, 0.3007, 0.3161], ["Sm", 0.8966, 0.8072, 0.3615], ["O", 0.241, 0.639, 0.4948], ["O", 0.6219, 0.1257, 0.8862], ["O", 0.7745, 0.7433, 0.7004], ["Sm", 0.7888, 0.1774, 0.7895], ["O", 0.2972, 0.8873, 0.6272], ["Sm", 0.5184, 0.5882, 0.0849], ["O", 0.9267, 0.4684, 0.1194], ["O", 0.4542, 0.421, 0.5674], ["Sm", 0.7229, 0.7478, 0.8819], ["O", 0.3404, 0.9865, 0.8668], ["O", 0.912, 0.2585, 0.6596], ["O", 0.5802, 0.1369, 0.1292], ["O", 0.1644, 0.5883, 0.2491], ["O", 0.6519, 0.5737, 0.9075], ["O", 0.4845, 0.7788, 0.4372], ["Sm", 0.904, 0.6104, 0.6566], ["Sm", 0.9502, 0.8961, 0.7984], ["O", 0.6495, 0.4443, 0.1149], ["Sm", 0.0096, 0.67, 0.1298], ["O", 0.4255, 0.5353, 0.2577], ["Sm", 0.3941, 0.9647, 0.4801], ["O", 0.3763, 0.2483, 0.0635], ["Sm", 0.3321, 0.6931, 0.3268], ["O", 0.9692, 0.4868, 0.7956], ["O", 0.291, 0.9942, 0.1248], ["Sm", 0.9166, 0.0022, 0.0877], ["Sm", 0.0889, 0.5108, 0.4124], ["Sm", 0.2255, 0.0548, 0.7175], ["Sm", 0.4361, 0.8249, 0.7499], ["Sm", 0.0088, 0.2966, 0.1881], ["O", 0.0449, 0.7315, 0.7238], ["O", 0.0705, 0.1098, 0.1617], ["O", 0.366, 0.5068, 0.025], ["Sm", 0.6254, 0.9844, 0.0121], ["O", 0.7957, 0.9323, 0.9348], ["O", 0.2212, 0.4791, 0.7878], ["O", 0.1774, 0.4184, 0.5606], ["Sm", 0.3055, 0.363, 0.9142], ["Sm", 0.5826, 0.288, 0.0047], ["Sm", 0.6019, 0.8401, 0.2927], ["O", 0.7278, 0.8407, 0.4499], ["O", 0.1506, 0.3254, 0.0569], ["O", 0.5437, 0.827, 0.9274], ["Sm", 0.0873, 0.3385, 0.7119], ["O", 0.5534, 0.0221, 0.3607], ["O", 0.6445, 0.586, 0.376], ["O", 0.9132, 0.414, 0.3891], ["O", 0.1496, 0.3423, 0.3197], ["O", 0.1314, 0.183, 0.5885], ["Sm", 0.1344, 0.6375, 0.8636], ["Sm", 0.3262, 0.8362, 0.0069], ["Sm", 0.5225, 0.4271, 0.3867], ["O", 0.9808, 0.6741, 0.4841], ["O", 0.4603, 0.7708, 0.1644], ["O", 0.6797, 0.322, 0.3537], ["O", 0.2826, 0.0896, 0.3671], ["O", 0.0248, 0.9378, 0.4325], ["Sm", 0.7797, 0.4934, 0.2628], ["Sm", 0.5002, 0.1527, 0.7312], ["Sm", 0.3247, 0.544, 0.6354], ["Sm", 0.976, 0.0845, 0.5537], ["Sm", 0.7144, 0.1406, 0.2715], ["O", 0.0358, 0.0184, 0.9256], ["O", 0.3032, 0.7207, 0.8328], ["O", 0.7343, 0.9473, 0.1856], ["O", 0.8364, 0.0138, 0.6832], ["O", 0.8145, 0.1273, 0.4427], ["O", 0.0698, 0.9595, 0.6681], ["O", 0.0003, 0.8599, 0.1974], ["O", 0.5072, 0.6411, 0.6831], ["Sm", 0.5987, 0.4649, 0.7464], ["Sm", 0.136, 0.8071, 0.5499], ["Sm", 0.6944, 0.0088, 0.5496], ["Sm", 0.7911, 0.3223, 0.516], ["O", 0.4798, 0.3303, 0.831], ["O", 0.1603, 0.7392, 0.0268], ["O", 0.2513, 0.8535, 0.3839], ["O", 0.1993, 0.2192, 0.8286], ["O", 0.538, 0.9657, 0.6472], ["O", 0.7359, 0.4989, 0.6105], ["Sm", 0.4084, 0.1317, 0.2204], ["Sm", 0.635, 0.6841, 0.5392], ["O", 0.8453, 0.1836, 0.1392], ["Sm", 0.15, 0.9731, 0.2774], ["O", 0.6624, 0.2035, 0.642], ["Sm", 0.8368, 0.4852, 0.9499], ["Sm", 0.189, 0.1235, 0.0064], ["O", 0.73, 0.345, 0.8696], ["O", 0.3657, 0.1354, 0.5983], ["O", 0.8999, 0.6784, 0.9513], ["O", 0.8446, 0.6726, 0.2385]]}, "structure_after_r2scan": {"lattice_angstrom": [[11.844, 0.026, -0.688], [0.026, 11.433, 0.337], [-0.688, 0.337, 11.495]], "sites_fractional": [["Sm", 0.2811, 0.2717, 0.4636], ["Sm", 0.2381, 0.428, 0.1743], ["O", 0.374, 0.3128, 0.2966], ["Sm", 0.888, 0.8099, 0.3541], ["O", 0.2282, 0.6468, 0.485], ["O", 0.6881, 0.0699, 0.8978], ["O", 0.7672, 0.7545, 0.6877], ["Sm", 0.835, 0.1599, 0.7999], ["O", 0.3147, 0.8822, 0.6449], ["Sm", 0.4563, 0.6182, 0.0619], ["O", 0.8281, 0.4214, 0.1097], ["O", 0.4416, 0.4238, 0.5175], ["Sm", 0.7471, 0.729, 0.8828], ["O", 0.4162, 0.9905, 0.879], ["O", 0.932, 0.2487, 0.6544], ["O", 0.5507, 0.1483, 0.1135], ["O", 0.1429, 0.6123, 0.2312], ["O", 0.7308, 0.542, 0.8696], ["O", 0.4735, 0.7723, 0.4402], ["Sm", 0.9122, 0.6207, 0.6622], ["Sm", 0.9945, 0.8786, 0.8347], ["O", 0.5854, 0.4702, 0.1167], ["Sm", 0.0024, 0.7208, 0.1052], ["O", 0.3859, 0.5587, 0.2327], ["Sm", 0.4026, 0.964, 0.4868], ["O", 0.2924, 0.2676, 0.0745], ["Sm", 0.3067, 0.707, 0.3228], ["O", 0.0087, 0.4775, 0.7733], ["O", 0.2426, 0.0252, 0.1206], ["Sm", 0.8791, 0.015, 0.087], ["Sm", 0.0711, 0.5271, 0.3971], ["Sm", 0.2608, 0.0636, 0.7215], ["Sm", 0.4593, 0.8025, 0.7713], ["Sm", 0.9596, 0.3016, 0.2161], ["O", 0.0678, 0.727, 0.7253], ["O", 0.0263, 0.1291, 0.1705], ["O", 0.3035, 0.5093, 0.0049], ["Sm", 0.5878, 0.9771, 0.0157], ["O", 0.8678, 0.8522, 0.979], ["O", 0.2576, 0.4718, 0.772], ["O", 0.1838, 0.4219, 0.5428], ["Sm", 0.3494, 0.3471, 0.9113], ["Sm", 0.667, 0.3081, 0.0387], ["Sm", 0.5802, 0.8246, 0.2924], ["O", 0.7262, 0.8197, 0.4452], ["O", 0.0585, 0.3589, 0.056], ["O", 0.583, 0.7849, 0.949], ["Sm", 0.1094, 0.3386, 0.6937], ["O", 0.5302, 0.0108, 0.3455], ["O", 0.6253, 0.6154, 0.3439], ["O", 0.9003, 0.4103, 0.3792], ["O", 0.1308, 0.3563, 0.3153], ["O", 0.1505, 0.1779, 0.58], ["Sm", 0.1682, 0.6163, 0.8723], ["Sm", 0.3018, 0.8826, 0.0065], ["Sm", 0.5114, 0.437, 0.3418], ["O", 0.9785, 0.6773, 0.4915], ["O", 0.4233, 0.7994, 0.1515], ["O", 0.6684, 0.3191, 0.34], ["O", 0.2885, 0.1008, 0.3688], ["O", 0.0212, 0.9375, 0.4436], ["Sm", 0.7587, 0.5118, 0.2538], ["Sm", 0.5421, 0.1354, 0.7428], ["Sm", 0.3395, 0.5359, 0.6136], ["Sm", 0.9863, 0.0777, 0.5697], ["Sm", 0.684, 0.1208, 0.2898], ["O", 0.9787, 0.0705, 0.9254], ["O", 0.3388, 0.7247, 0.8929], ["O", 0.7146, 0.9367, 0.1928], ["O", 0.8693, 0.9935, 0.7018], ["O", 0.7978, 0.1059, 0.4666], ["O", 0.1025, 0.9636, 0.7014], ["O", 0.9899, 0.883, 0.2055], ["O", 0.5148, 0.6249, 0.6908], ["Sm", 0.6412, 0.4267, 0.7466], ["Sm", 0.1434, 0.8091, 0.5614], ["Sm", 0.7219, 0.9493, 0.5822], ["Sm", 0.7865, 0.315, 0.5145], ["O", 0.5224, 0.3094, 0.852], ["O", 0.1345, 0.7983, 0.98], ["O", 0.2467, 0.868, 0.3947], ["O", 0.2134, 0.2177, 0.8366], ["O", 0.5586, 0.9498, 0.6589], ["O", 0.742, 0.4962, 0.593], ["Sm", 0.3877, 0.142, 0.2107], ["Sm", 0.6286, 0.6651, 0.5403], ["O", 0.7956, 0.1825, 0.1539], ["Sm", 0.1346, 0.9998, 0.2917], ["O", 0.6769, 0.2343, 0.6626], ["Sm", 0.907, 0.4545, 0.9377], ["Sm", 0.1278, 0.175, 0.0156], ["O", 0.7761, 0.3171, 0.8827], ["O", 0.3897, 0.1387, 0.607], ["O", 0.9502, 0.6474, 0.9233], ["O", 0.8831, 0.6571, 0.2393]]}, "run_times": ["r²SCAN and HSE06 on the channel's crystal in our DFT code (8 atoms): 8 s on 16 vCPUs (Intel Xeon).", "melt, quench and vibrations of the glass with PET-MAD, 6 runs (95 atoms): 1,280 to 1,773 s each on 4 vCPUs (AMD EPYC).", "r²SCAN relaxation of the glass in our DFT code, 6 runs (95 atoms): 160 to 521 s each on 16 vCPUs (AMD EPYC, Intel Xeon).", "levels of the glass in our DFT code, once with HSE06 and twice with dielectric-dependent PBE0, 6 runs (95 atoms): 225 to 435 s each on 16 vCPUs (AMD EPYC, Intel Xeon).", "melt and quench of the insulator on the channel with PET-MAD, 10 runs (270 atoms): 891 to 1,647 s each on 16 vCPUs (AMD EPYC, Intel Xeon).", "r²SCAN relaxation of the stack in our DFT code, 10 runs (366 atoms): 288 to 755 s each on 16 vCPUs (AMD EPYC, Intel Xeon)."]}